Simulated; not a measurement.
{"material": "amorphous C₅₁Si₄₀N₉ at 2.881 g/cm³", "family": "covalent amorphous films", "design": {"base": "C", "second": "N", "second_percent": 9, "third": "Si", "third_percent": 40, "fourth": null, "fourth_percent": 0, "packing": 105}, "nominal_atomic_percent": {"C": 51.0, "N": 9.0, "Si": 40.0}, "method": "One cell of this glass, which learned potentials quenched from the melt and DFT then relaxed. One cell's values scatter about the glass's. Springs hindered gas molecules from forming while it was hot, and where there is Si they also hinder any O from bonding to C or H. The density is an input. So fast a quench leaves far more dangling bonds than a real film has, and the composition may really crystallise or unmix. VASP then calculated the cells in r²SCAN+rVV10 at one k-point, without spin. A cell counts as relaxed if no force is over 0.15 eV/Å. A learned potential proposes how the ions follow a strain or a field, and directions in which it slides are pinned. That can leave one cell's modulus a fifth too high. The moduli are Voigt's averages, an upper bound. Neighbours are counted within 0.4 Å of the sum of their covalent radii but not across four-membered rings, and their means are over the atoms other than hydrogen. The mean bond length averages each kind of bond's median, and leaves out bonds to hydrogen. The formation energy is from the elements' crystals and molecules, whose runs had their own cutoff and k-meshes, with no correction. The electrons' responses are plain r²SCAN's. The spectrum is of independent electrons on a finer mesh, with the empty bands raised by HSE06's shift. The index is at 633 nm, from ε∞ in a finite field, with that spectrum's dispersion. A defect's absorption can pull a cell's index below √ε∞.", "check_against_measurements": {"summary": "Against measurements on deposited films, at their measured densities, this method's mean error, and its root-mean-square error in a change, were: Young's modulus 15% high and 31% (9 cases, and 4 with no value); index 31% high and 76% (10 cases, and 7 with no value); dielectric constant κ 4% low and 23% (13 cases, and 1 with no value). Over amorphous materials of all sorts, they were 1% high and 2% for 50 bond lengths, and 1% high and 13% for 53 coordination numbers. The index did no better than predicting no change. No formation energy or thermal conductivity was compared.", "properties": {"Young's modulus": {"bar": "missed, with an error in a change of 31%, against a bar of 22% and 143% for predicting no change", "least_change_taken_as_resolved": "37%"}, "dielectric constant κ": {"bar": "missed, with an error in a change of 23%, against a bar of 15% and 40% for predicting no change", "least_change_taken_as_resolved": "27%"}, "mean bond length": {"bar": "missed, with an error in a change of 2.7% among films, against a bar of 2% and 22% for predicting no change", "least_change_taken_as_resolved": "4%"}, "mean coordination number": {"bar": "missed, with an error in a change of 13% (15% among films), against a bar of 10% and 69% for predicting no change", "least_change_taken_as_resolved": "17%"}}, "failed": {"refractive index": "an error in a change of 76%, against a bar of 3.5% and 18% for predicting no change"}}, "doubts": ["Its gap in r²SCAN is under 0.25 eV on the spectrum's finer mesh, and defect levels often inflate such a cell's ε∞, which here is 10.3."], "atoms_in_the_cell": {"C": 50, "N": 8, "Si": 39}, "density_g_per_cm3": 2.881, "youngs_modulus_gpa": 288.674, "mean_coordination": 3.753, "mean_bond_length_angstrom": 1.828, "formation_energy_ev_per_atom": 0.169, "pressure_gpa": -2.909, "bulk_modulus_gpa": 167.409, "shear_modulus_gpa": 119.03, "electronic_dielectric_constant": 10.309, "hse06_gap_between_levels_at_gamma_ev": 0.746, "failures": ["It gave no ions' response. The learned potential, which proposes the ions' moves, kept sliding into other minima."], "structure_from_the_learned_potential": {"cubic_cell_side_angstrom": 10.138, "positions_angstrom": {"C": [[3.467, 9.11, 3.851], [0.202, 1.835, 6.787], [1.374, 7.487, 5.811], [9.754, 8.485, 0.31], [1.587, 0.155, 8.869], [6.167, 8.998, 5.138], [0.099, 6.668, 1.723], [0.692, 6.173, 8.32], [5.052, 7.844, 2.106], [0.812, 9.616, 5.01], [2.009, 8.171, 1.416], [4.4, 8.926, 1.47], [8.292, 5.068, 1.249], [5.575, 4.847, 8.067], [5.328, 3.503, 7.612], [9.044, 6.279, 1.093], [9.235, 4.595, 6.325], [1.743, 3.365, 8.969], [6.268, 6.103, 5.626], [7.156, 9.978, 0.343], [2.454, 5.793, 3.55], [3.691, 1.805, 2.326], [4.362, 7.958, 7.34], [5.416, 6.291, 4.331], [7.736, 8.394, 7.746], [7.547, 3.524, 4.014], [1.249, 1.775, 2.653], [9.732, 1.496, 0.144], [3.164, 5.112, 6.607], [3.17, 8.859, 0.656], [3.347, 2.419, 3.635], [6.0, 0.676, 7.639], [6.237, 5.349, 9.255], [6.281, 0.954, 3.058], [8.598, 7.377, 0.239], [9.225, 9.105, 7.642], [4.307, 3.209, 4.439], [8.798, 3.772, 8.941], [0.67, 7.861, 1.107], [5.702, 5.629, 2.868], [0.748, 8.163, 4.543], [0.393, 4.567, 5.565], [5.201, 6.507, 1.774], [3.333, 1.705, 7.022], [9.955, 1.738, 2.58], [2.313, 1.675, 1.577], [3.516, 0.455, 6.171], [1.949, 2.155, 3.911], [9.165, 1.495, 1.443], [1.933, 8.932, 8.231]], "N": [[8.428, 6.004, 3.901], [3.31, 6.21, 9.402], [8.207, 8.792, 3.04], [3.993, 4.051, 0.73], [6.514, 2.784, 0.734], [4.178, 1.444, 9.876], [8.377, 0.777, 5.024], [1.007, 4.128, 1.189]], "Si": [[8.97, 2.226, 4.094], [7.303, 7.783, 5.966], [6.087, 2.439, 4.345], [7.676, 6.815, 8.853], [0.106, 3.279, 9.938], [4.627, 5.605, 0.222], [2.194, 5.2, 8.349], [5.05, 8.077, 3.977], [8.982, 7.615, 4.181], [1.695, 1.81, 7.898], [3.911, 3.413, 6.316], [7.265, 1.342, 1.394], [2.706, 8.721, 6.578], [9.273, 5.39, 8.037], [2.432, 0.222, 4.735], [4.805, 6.123, 6.907], [8.863, 2.946, 7.264], [1.079, 5.3, 2.389], [7.832, 5.027, 5.218], [9.942, 10.013, 9.352], [7.528, 4.979, 2.819], [9.687, 0.201, 6.11], [0.671, 2.828, 5.209], [4.168, 5.015, 3.746], [5.098, 9.598, 6.518], [6.739, 2.112, 6.635], [1.794, 5.713, 5.462], [8.141, 8.817, 1.317], [4.709, 1.826, 8.291], [6.972, 9.767, 8.748], [3.288, 7.923, 9.02], [7.416, 4.15, 10.126], [2.216, 7.816, 3.231], [2.409, 3.366, 0.55], [0.588, 7.802, 7.568], [7.316, 9.929, 4.06], [2.718, 0.479, 0.165], [4.569, 0.174, 2.656], [4.815, 2.565, 0.927]]}}, "structure_relaxed_by_dft": {"cubic_cell_side_angstrom": 10.138, "positions_angstrom": {"C": [[3.485, 9.132, 3.765], [0.228, 1.837, 6.793], [1.414, 7.491, 5.811], [9.731, 8.464, 0.321], [1.543, 0.185, 8.906], [6.174, 8.983, 5.151], [0.08, 6.645, 1.769], [0.687, 6.181, 8.342], [5.065, 7.833, 2.096], [0.857, 9.616, 5.05], [1.996, 8.164, 1.417], [4.376, 8.904, 1.484], [8.341, 5.009, 1.259], [5.591, 4.832, 8.047], [5.385, 3.492, 7.565], [9.043, 6.264, 1.118], [9.268, 4.585, 6.267], [1.752, 3.395, 8.978], [6.274, 6.094, 5.649], [7.058, 9.89, 0.387], [2.467, 5.825, 3.579], [3.689, 1.826, 2.315], [4.382, 7.987, 7.365], [5.415, 6.27, 4.354], [7.743, 8.385, 7.756], [7.537, 3.519, 4.012], [1.228, 1.808, 2.619], [9.696, 1.519, 0.137], [3.175, 5.123, 6.643], [3.136, 8.886, 0.676], [3.336, 2.439, 3.616], [6.016, 0.67, 7.648], [6.23, 5.321, 9.26], [6.266, 0.949, 3.074], [8.579, 7.335, 0.252], [9.236, 9.091, 7.622], [4.3, 3.22, 4.425], [8.814, 3.763, 8.914], [0.658, 7.827, 1.123], [5.72, 5.636, 2.87], [0.784, 8.155, 4.547], [0.402, 4.594, 5.378], [5.221, 6.501, 1.779], [3.318, 1.714, 7.02], [9.953, 1.807, 2.56], [2.31, 1.721, 1.56], [3.554, 0.463, 6.134], [1.951, 2.125, 3.91], [9.152, 1.484, 1.417], [1.935, 8.971, 8.243]], "N": [[8.372, 6.032, 3.905], [3.321, 6.228, 9.393], [8.19, 8.782, 3.065], [4.006, 4.072, 0.733], [6.528, 2.757, 0.742], [4.188, 1.448, 9.876], [8.374, 0.786, 5.03], [1.009, 4.172, 1.205]], "Si": [[8.978, 2.238, 4.099], [7.323, 7.779, 5.973], [6.079, 2.439, 4.331], [7.703, 6.791, 8.833], [0.118, 3.332, 9.967], [4.637, 5.607, 0.196], [2.192, 5.214, 8.358], [5.062, 8.064, 3.993], [9.009, 7.619, 4.166], [1.69, 1.817, 7.925], [3.907, 3.425, 6.317], [7.246, 1.277, 1.386], [2.663, 8.805, 6.572], [9.298, 5.376, 7.993], [2.448, 0.245, 4.705], [4.807, 6.144, 6.92], [8.89, 2.939, 7.234], [0.927, 5.219, 2.594], [7.822, 5.016, 5.218], [9.891, 10.0, 9.326], [7.53, 4.958, 2.815], [9.695, 0.192, 6.118], [0.683, 2.802, 5.208], [4.155, 5.027, 3.719], [5.113, 9.594, 6.525], [6.736, 2.106, 6.638], [1.846, 5.728, 5.444], [8.131, 8.766, 1.334], [4.707, 1.808, 8.283], [6.954, 9.735, 8.765], [3.307, 7.953, 9.003], [7.437, 4.123, 10.12], [2.204, 7.783, 3.209], [2.403, 3.425, 0.562], [0.592, 7.808, 7.579], [7.311, 9.929, 4.08], [2.683, 0.51, 0.177], [4.582, 0.202, 2.656], [4.82, 2.579, 0.921]]}}, "run_times": ["melt and quenches on learned NEPs in LAMMPS, and an anneal on PET-MAD-S 1.6, 6 runs (97 to 103 atoms): 2,585 to 5,963 s each on 4 vCPUs (AMD EPYC, Intel Xeon).", "r²SCAN+rVV10 relaxation in VASP, 6 runs (97 to 103 atoms): 275 to 512 s each on 16 vCPUs (AMD EPYC).", "r²SCAN response to a field in VASP, with no result, 2 runs: 47 to 49 s each on 16 vCPUs (AMD EPYC).", "r²SCAN+rVV10 elastic constants in VASP, 6 runs (97 to 103 atoms): 578 to 1,117 s each on 16 vCPUs (AMD EPYC).", "HSE06 levels in VASP, 4 runs (97 to 103 atoms): 46 to 125 s each on 16 vCPUs (AMD EPYC, Intel Xeon).", "r²SCAN optical spectrum in VASP, 4 runs (97 to 103 atoms): 262 to 653 s each on 16 vCPUs (AMD EPYC, Intel Xeon).", "r²SCAN response to a field in VASP, 2 runs (97 to 103 atoms): 964 to 1,811 s each on 16 vCPUs (AMD EPYC).", "r²SCAN+rVV10 force constants in VASP, with no result: 394 s on 16 vCPUs (AMD EPYC).", "r²SCAN+rVV10 force constants in VASP (103 atoms): 861 s on 16 vCPUs (Intel Xeon)."]}